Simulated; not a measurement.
{"title": "Ligand exchange on a hydrogen-ended face, on Si(111), with one H on each top Si atom: InMe₃ binds at Si–H and loses Me as CH₄", "sort": "ligand exchange on a hydrogen-ended face", "process": "Steps of this sort occur in a precursor's half-cycle of atomic layer deposition. These molecules and this surface are one of many combinations that were calculated for comparison, and need not be a working process.", "equation": "Si–H* + InMe₃ → Si–InMe₂* + CH₄", "notation": "A star marks what is bound to the surface. Me is methyl.", "surface": "Si(111), with one H on each top Si atom", "molecules": ["InMe₃, trimethylindium (TMIn)", "CH₄, methane"], "series": [{"series": "on several surfaces: InMe₃ binds at X–H and loses Me as CH₄", "what_changes": "the surface", "here": "Si(111), with one H on each top Si atom"}, {"series": "on Si(111), with one H on each top Si atom: MMe₃ binds at Si–H and loses Me as CH₄", "what_changes": "the central atom M", "here": "In"}], "method": {"slab": "The slab was cut from the bulk crystal, with 3 bilayers and an H-capped back. The lowest bilayer and its H are held. The cell has r²SCAN+rVV10's own lattice constants. For this record DFT relaxed all but the 27 held atoms of the slab's 72 (Si₅₄H₁₈), in a periodic cell of 11.53 by 11.53 Å at 120° (1.15 nm²) that is 25 Å high. Any DFT that went into making the slab beforehand, as for its lattice constants, was done in our DFT code, another plane-wave PAW code.", "dft": "Plane-wave PAW DFT in VASP 6.6.1, with a cutoff of 500 eV, a 2×2 mesh of k-points shifted from Γ by 0.5 and 0.5 of a step, Gaussian smearing of 0.01 eV and a dipole correction. Each gas is one molecule in a box, at the same cutoff. The PAW datasets are VASP's C_GW_new, H_GW, In_d and Si, whose projectors are applied in real space on slabs. Structures were converged on r²SCAN+rVV10's own forces, to 0.03 eV/Å unless a doubt says otherwise, by our optimiser, in which a learned potential only chooses the next point. Each energy is then a single point from a fresh start, with its total moment held at a whole number. Where a closed shell on a slab had orbitals that polarise easily, or a narrow gap, a start with opposed moments was tried too, and a triplet if that won, if the gap was narrow or, in r²SCAN+rVV10, if one atom had filled and empty levels close together. A molecule with a small gap was tried at other total moments. Other methods began from r²SCAN+rVV10's moments, and on a slab kept an open shell's total. The lowest state is given, and that search can miss a lower one. The values in HSE06-D3(BJ), rev-vdW-DF2 and RPBE are such single points on r²SCAN+rVV10's structures, and not those methods' own minima or saddles. RPBE has no dispersion term, so can put a state that dispersion binds, as it does a large adsorbed molecule, far too high. Short launches in RPBE start each run, seed its spins, and print the charges of r²SCAN+rVV10's orbitals, which they then hold still. Their energies and forces, of which VASP can warn, aren't used.", "search": "Paths were searched with the potential PET-MAD (PET-MAD-S 1.6, learned from r²SCAN without spin), with D3(BJ) added. From 2 choices of reacting atoms it relaxed 222 poses with the bonds half made, tried to climb from 32 of them to saddles, and drove the bonds from 20 other starts, and found 20 paths, repeats included. A second learned potential made 144 further searches for saddles and relaxed 200 poses of the adsorbed gas. The path that is given began as the second potential's proposal. 4 of the lowest paths were then tried in DFT. The record gives one that runs downhill from the gas if there is one, and otherwise the lowest, preferring those without side reactions. Each saddle has a negative curvature in DFT, and was followed down on both sides. A lower path, or another reaction altogether, may exist. Any barrier between the gas and the path's start wasn't searched for in DFT.", "clusters": "A value “on a cluster” is the slab's in HSE06-D3(BJ), plus the named method's less HSE06-D3(BJ)'s on C3H19InSi4, which is cut from each structure around the reacting atoms, with H on its 9 cut bonds. A gas is its own cluster. Those runs are PySCF's, all-electron and scalar-relativistic (X2C), with density fitting and no counterpoise correction. The functionals are in x2c-TZVPPall with added diffuse functions, and the VV10 and rVV10 terms are evaluated on densities that were converged without them. CCSD(T) is on restricted Hartree–Fock orbitals in x2c-TZVPPall, with a frozen core, and without the empty natural orbitals that MP2 and HSE06 hardly fill. MP2 adds those orbitals and the step to x2c-QZVPPall with diffuse functions, without extrapolating. Whatever the cluster leaves out, such as most of a molecule's binding by dispersion, stays the hybrid's. As a test of the cut, the change from r²SCAN+rVV10 to HSE06-D3(BJ) in the barrier differs by 0.01 eV between cluster and slab, or 1% of that value. In six other cases, ωB97M-V's values on a cluster lay a mean 0.07 eV (6%) from its values on the whole slab in our DFT code, mostly binding more, and 0.19 eV (25%) for one adsorption.", "zero_point_terms": "They are harmonic, from the vibrations of 18 atoms at and around the reacting bonds, with all the others held. Each is for r²SCAN+rVV10's own states, and needn't suit a method whose value is between others. DFT's are from central differences of 0.03 Å, which soften the turning of an X–H, so that a free H₂'s or HF's reads up to about 200i cm⁻¹. "}, "known_errors": ["This sort of step hasn't been checked against measurements. Where 17 of our saddles' energies from the gas were set against experiments, mostly for small molecules on silicon and metals, r²SCAN+rVV10 was off by 0.38 eV on average (70% of their mean size), and too low in 16. On the same structures the error was 0.30 eV (55%) in rev-vdW-DF2, 0.28 eV (51%) in RPBE. These checks, and any counts of repeated searches, are from calculations in our DFT code, another code. On our DFT code's structures for 81 cases, VASP's barriers and energies differed from that code's by a mean 0.016 eV in r²SCAN+rVV10 (1.4% of their mean size), by 0.009 eV or less in HSE06-D3(BJ) and RPBE (under 1%), and by 0.031 eV in rev-vdW-DF2 (3%). In the 38 quickest of 64 cases that were repeated whole, r²SCAN+rVV10's values differed by a median 0.013 eV (1%). But three of those searches ended with another path or site, and had values up to fourfold, or 1.5 eV, apart.", "In 97 random steps of this kind, searched with one potential, a second search with twice the tries found a path more than 0.1 eV lower, or one with no barrier, in 16, where barriers averaged 0.9 eV. Three slower ones hadn't ended, and neither search can find a mechanism that wasn't among its routes.", "In our DFT code, a finer k-mesh moved barriers and reaction energies by under 0.01 eV on average (under 1%), and by 0.17 eV at most.", "Energies are electronic ones, extrapolated to no smearing, with no zero-point, thermal or entropy terms and no spin–orbit coupling. They hold for this slab and coverage, and the slab's size wasn't varied for this case."], "reacting_bonds": {"site_and_mechanism": "at a SiH bonded to three Si, with that group's own hydrogen", "bonds_to_form": ["H67–C74", "In73–Si49"], "bonds_to_break": ["Si49–H67", "In73–C74"]}, "outcome": "One saddle was found on the path.", "values": [{"quantity": "barrier", "definition": "The energy of the saddle less that of the path's start.", "eV": {"r²SCAN+rVV10": 1.08, "CCSD(T) on a cluster": 1.38, "HSE06-D3(BJ)": 1.15, "rev-vdW-DF2": 1.05, "RPBE": 1.34, "ωB97M-V on a cluster": 1.43}, "agreement": "The slab's 3 methods with dispersion span 0.10 eV, or 9% of r²SCAN+rVV10's value.", "zero_point_term_to_add_eV": {"r²SCAN+rVV10": -0.01}}, {"quantity": "saddle's energy from the gas", "definition": "The energy of the saddle less that of the reactants apart. It's negative where the saddle lies below the gas's level.", "eV": {"r²SCAN+rVV10": 0.67, "CCSD(T) on a cluster": 0.86, "HSE06-D3(BJ)": 0.6, "rev-vdW-DF2": 0.62, "RPBE": 1.52, "ωB97M-V on a cluster": 0.93}, "agreement": "The slab's 3 methods with dispersion agree on the sign, and span 0.07 eV, or 10% of r²SCAN+rVV10's value. RPBE, without dispersion, has the same sign as r²SCAN+rVV10.", "zero_point_term_to_add_eV": {"r²SCAN+rVV10": 0.0}}, {"quantity": "reverse barrier", "definition": "The energy of the saddle less that of the path's end.", "eV": {"r²SCAN+rVV10": 2.09, "CCSD(T) on a cluster": 2.32, "HSE06-D3(BJ)": 2.17, "rev-vdW-DF2": 2.0, "RPBE": 2.21, "ωB97M-V on a cluster": 2.36}, "agreement": "The slab's 3 methods with dispersion span 0.17 eV, or 8% of r²SCAN+rVV10's value.", "zero_point_term_to_add_eV": {"r²SCAN+rVV10": -0.13}}, {"quantity": "largest rise", "definition": "Each method's own largest rise from one state to a later one, between the reactants and the products, among the states that it calculated. In r²SCAN+rVV10 it's from the path's start to the saddle.", "eV": {"r²SCAN+rVV10": 1.08, "CCSD(T) on a cluster": 1.38, "HSE06-D3(BJ)": 1.15, "rev-vdW-DF2": 1.05, "RPBE": 1.52, "ωB97M-V on a cluster": 1.43}, "agreement": "The slab's 3 methods with dispersion span 0.10 eV, or 9% of r²SCAN+rVV10's value.", "zero_point_term_to_add_eV": {"r²SCAN+rVV10": -0.01}}, {"quantity": "adsorption energy", "definition": "The energy of the path's start less that of the reactants apart. It's negative where the gas binds, before it reacts. Only places near the reacting sites were searched.", "eV": {"r²SCAN+rVV10": -0.41, "CCSD(T) on a cluster": -0.51, "HSE06-D3(BJ)": -0.56, "rev-vdW-DF2": -0.43, "RPBE": 0.18, "ωB97M-V on a cluster": -0.5}, "agreement": "The slab's 3 methods with dispersion agree on the sign, and span 0.15 eV, or 37% of r²SCAN+rVV10's value. RPBE, without dispersion, has the opposite sign to r²SCAN+rVV10.", "zero_point_term_to_add_eV": {"r²SCAN+rVV10": 0.01}}, {"quantity": "reaction energy", "definition": "The energy of the products apart less that of the reactants apart. It's negative where the step releases energy. The surface after was relaxed from this path's end, and may not be in its lowest form.", "eV": {"r²SCAN+rVV10": -1.23, "CCSD(T) on a cluster": -1.28, "HSE06-D3(BJ)": -1.4, "rev-vdW-DF2": -1.23, "RPBE": -0.85, "ωB97M-V on a cluster": -1.25}, "agreement": "The slab's 3 methods with dispersion agree on the sign, and span 0.17 eV, or 14% of r²SCAN+rVV10's value. RPBE, without dispersion, has the same sign as r²SCAN+rVV10.", "zero_point_term_to_add_eV": {"r²SCAN+rVV10": 0.08}}, {"quantity": "reaction energy before anything leaves", "definition": "The energy of the path's end less that of the reactants apart.", "eV": {"r²SCAN+rVV10": -1.42, "CCSD(T) on a cluster": -1.46, "HSE06-D3(BJ)": -1.57, "rev-vdW-DF2": -1.38, "RPBE": -0.69, "ωB97M-V on a cluster": -1.43}, "agreement": "The slab's 3 methods with dispersion agree on the sign, and span 0.19 eV, or 13% of r²SCAN+rVV10's value. RPBE, without dispersion, has the same sign as r²SCAN+rVV10.", "zero_point_term_to_add_eV": {"r²SCAN+rVV10": 0.13}}, {"quantity": "desorption energy of what leaves", "definition": "The energy of the products apart less that of the path's end. It includes the surface's relaxation afterwards, and no barrier to it was searched for.", "eV": {"r²SCAN+rVV10": 0.19, "CCSD(T) on a cluster": 0.17, "HSE06-D3(BJ)": 0.17, "rev-vdW-DF2": 0.15, "RPBE": -0.16, "ωB97M-V on a cluster": 0.18}, "agreement": "The slab's 3 methods with dispersion agree on the sign, and span 0.04 eV, or 21% of r²SCAN+rVV10's value. RPBE, without dispersion, has the opposite sign to r²SCAN+rVV10.", "zero_point_term_to_add_eV": {"r²SCAN+rVV10": -0.05}}], "rate_constants": {"about": "log₁₀ of rates in s⁻¹ over one saddle at one site, by harmonic transition-state theory. Each takes its method's energies, and r²SCAN+rVV10's quantum vibrations of the atoms that the zero-point terms cover, with those under 50 cm⁻¹ raised to that. The spread is that of the methods with dispersion. It isn't the whole error, since tunnelling, other paths, anharmonic motion and the other atoms' entropy are left out. None is given where a barrier is too low for the theory, or from a molecule that the method binds by under 3kT. They haven't been checked against measurements, and aren't rates of growth or etching.", "tables": [{"of": "From the gas over the saddle. It's for a free site and an ideal gas at 1 Torr, and holds while adsorbed molecules mostly desorb again. None is given where they would mostly fill the site.", "rates": [{"celsius": 100, "log10_per_second": {"r²SCAN+rVV10": -9.2, "CCSD(T) on a cluster": -11.8, "HSE06-D3(BJ)": -8.2, "rev-vdW-DF2": -8.5, "RPBE": -20.7, "ωB97M-V on a cluster": -12.7}, "spread_in_decades": 4.5}, {"celsius": 200, "log10_per_second": {"r²SCAN+rVV10": -7.2, "CCSD(T) on a cluster": -9.2, "HSE06-D3(BJ)": -6.4, "rev-vdW-DF2": -6.6, "RPBE": -16.2, "ωB97M-V on a cluster": -9.9}, "spread_in_decades": 3.5}, {"celsius": 300, "log10_per_second": {"r²SCAN+rVV10": -5.8, "CCSD(T) on a cluster": -7.5, "HSE06-D3(BJ)": -5.2, "rev-vdW-DF2": -5.4, "RPBE": -13.3, "ωB97M-V on a cluster": -8.1}, "spread_in_decades": 2.9}, {"celsius": 400, "log10_per_second": {"r²SCAN+rVV10": -4.8, "CCSD(T) on a cluster": -6.3, "HSE06-D3(BJ)": -4.3, "rev-vdW-DF2": -4.5, "RPBE": -11.2, "ωB97M-V on a cluster": -6.8}, "spread_in_decades": 2.5}]}, {"of": "From the path's start over the saddle. The molecule can desorb instead, so this doesn't rank gases by how readily they react.", "rates": [{"celsius": 100, "log10_per_second": {"r²SCAN+rVV10": -2.8, "CCSD(T) on a cluster": -6.8, "HSE06-D3(BJ)": -3.8, "rev-vdW-DF2": -2.4, "RPBE": null, "ωB97M-V on a cluster": -7.5}, "spread_in_decades": 5.1}, {"celsius": 200, "log10_per_second": {"r²SCAN+rVV10": 0.2, "CCSD(T) on a cluster": -2.9, "HSE06-D3(BJ)": -0.6, "rev-vdW-DF2": 0.5, "RPBE": null, "ωB97M-V on a cluster": -3.5}, "spread_in_decades": 4.0}, {"celsius": 300, "log10_per_second": {"r²SCAN+rVV10": 2.2, "CCSD(T) on a cluster": -0.4, "HSE06-D3(BJ)": 1.5, "rev-vdW-DF2": 2.4, "RPBE": null, "ωB97M-V on a cluster": -0.9}, "spread_in_decades": 3.3}, {"celsius": 400, "log10_per_second": {"r²SCAN+rVV10": 3.5, "CCSD(T) on a cluster": 1.3, "HSE06-D3(BJ)": 3.0, "rev-vdW-DF2": 3.8, "RPBE": null, "ωB97M-V on a cluster": 0.9}, "spread_in_decades": 2.9}]}, {"of": "Backwards from the path's end over the saddle. The molecule can desorb instead, so this doesn't rank gases by how readily they react.", "rates": [{"celsius": 100, "log10_per_second": {"r²SCAN+rVV10": -14.9, "CCSD(T) on a cluster": -18.0, "HSE06-D3(BJ)": -16.0, "rev-vdW-DF2": -13.7, "RPBE": null, "ωB97M-V on a cluster": -18.6}, "spread_in_decades": 4.9}, {"celsius": 200, "log10_per_second": {"r²SCAN+rVV10": -9.4, "CCSD(T) on a cluster": null, "HSE06-D3(BJ)": null, "rev-vdW-DF2": null, "RPBE": null, "ωB97M-V on a cluster": -12.3}}]}]}, "notes": ["A separate search over sites and conformers found no product of this equation alone that lies more than 0.05 eV below this path's.", "HSE06-D3(BJ)'s exact exchange is on VASP's coarser grid (PRECFOCK = Fast). "], "states": {"about": "All of these are r²SCAN+rVV10's, unless a key names another method. An atom's number is its place in the cell, and a bonded neighbour is any atom within about 1.3 times the sum of the covalent radii, which at a saddle can be a mere contact. Energies count from the surface before the step, with any arriving gas far away. An imaginary wavenumber is from DFT's curvature along a direction that the optimiser's model gave, so its size is roughly a lower limit. Stiff vibrations are the harmonic ones above 1300 cm⁻¹, of the atoms around the reacting bonds alone. A slab's gap and edges are those of the whole thin slab at its k-points, surface states and underside included, so they aren't the material's own. Those points omit Γ, so they can overstate even the slab's gap, and serve only to compare states. Where a molecule has no bound empty level, its LUMO is a state of its box. The dipole is the whole cell's, and is positive where its positive end is on top. Bader's charges are left out where their basins were doubtful, and on a slab with covalent bonds between like atoms, where their signs can mislead. Hirshfeld's are on another scale, and are usually several times smaller. ", "in_order": [{"state": "the surface before the step", "is": "a minimum", "lengths_Å": {"Si49–H67": 1.5}, "stiff_vibrations_per_cm": [2145], "bonded_neighbours_Å": {"Si49": "H67 1.50, Si40 2.35, Si39 2.35, Si37 2.35", "H67": "Si49 1.50"}, "hirshfeld_charges_e": {"Si49": 0.06, "H67": -0.07}, "gap_eV": {"r²SCAN+rVV10": 1.43, "HSE06-D3(BJ)": 1.85}, "band_edges_from_the_vacuum_eV": {"r²SCAN+rVV10": {"highest_filled": -5.05, "lowest_empty": -3.62}, "HSE06-D3(BJ)": {"highest_filled": -5.27, "lowest_empty": -3.42}}, "dipole_e_Å": 0.0}, {"state": "the arriving gas", "is": "a molecule of InC₃H₉", "lengths_Å": {"In73–C74": 2.17}, "bonded_neighbours_Å": {"In73": "C74 2.17, C78 2.17, C82 2.17", "C74": "H77 1.09, H76 1.09, H75 1.09, In73 2.17"}, "hirshfeld_charges_e": {"In73": 0.57, "C74": -0.26}, "homo_lumo_gap_eV": {"r²SCAN+rVV10": 4.72, "HSE06-D3(BJ)": 5.37}}, {"state": "the path's start", "is": "a minimum", "energy_eV": -0.41, "lengths_Å": {"H67–C74": 3.24, "In73–Si49": 3.81, "Si49–H67": 1.51, "In73–C74": 2.18}, "bonded_neighbours_Å": {"Si49": "H67 1.51, Si40 2.34, Si39 2.34, Si37 2.34", "H67": "Si49 1.51", "In73": "C74 2.18, C78 2.18, C82 2.18", "C74": "H76 1.09, H77 1.09, H75 1.09, In73 2.18"}, "hirshfeld_charges_e": {"Si49": 0.08, "H67": -0.08, "In73": 0.5, "C74": -0.26}, "gap_eV": {"r²SCAN+rVV10": 1.43, "HSE06-D3(BJ)": 1.85}, "dipole_e_Å": -0.11}, {"state": "the saddle", "is": "a saddle", "energy_eV": 0.67, "lengths_Å": {"H67–C74": 1.64, "In73–Si49": 3.03, "Si49–H67": 1.83, "In73–C74": 2.38}, "angles_deg": {"Si49–H67–C74": 170, "In73–C74–H67": 54, "H67–Si49–In73": 38, "C74–In73–Si49": 78}, "imaginary_wavenumber_per_cm": 1147, "bonded_neighbours_Å": {"Si49": "H67 1.83, Si39 2.35, Si40 2.35, Si37 2.37, In73 3.03", "H67": "Si49 1.83, In73 1.94", "In73": "H67 1.94, C82 2.15, C78 2.15, C74 2.38, Si49 3.03", "C74": "H76 1.09, H77 1.09, H75 1.10, In73 2.38"}, "hirshfeld_charges_e": {"Si49": -0.01, "H67": -0.02, "In73": 0.48, "C74": -0.21}, "gap_eV": {"r²SCAN+rVV10": 1.42, "HSE06-D3(BJ)": 1.85}, "dipole_e_Å": 0.3}, {"state": "the path's end", "is": "a minimum", "energy_eV": -1.42, "lengths_Å": {"H67–C74": 1.09, "In73–Si49": 2.61, "Si49–H67": 3.77, "In73–C74": 3.16}, "bonded_neighbours_Å": {"Si49": "Si39 2.35, Si40 2.35, Si37 2.35, In73 2.61", "H67": "C74 1.09", "In73": "C82 2.17, C78 2.17, Si49 2.61", "C74": "H75 1.09, H77 1.09, H76 1.09, H67 1.09"}, "hirshfeld_charges_e": {"Si49": -0.06, "H67": 0.03, "In73": 0.45, "C74": -0.16}, "gap_eV": {"r²SCAN+rVV10": 1.42, "HSE06-D3(BJ)": 1.85}, "dipole_e_Å": 0.22}, {"state": "the surface after the step", "is": "a minimum", "lengths_Å": {"In73–Si49": 2.6}, "bonded_neighbours_Å": {"Si49": "Si39 2.35, Si40 2.35, Si37 2.35, In73 2.60", "In73": "C78 2.17, C82 2.17, Si49 2.60"}, "hirshfeld_charges_e": {"Si49": -0.06, "In73": 0.46}, "gap_eV": {"r²SCAN+rVV10": 1.43, "HSE06-D3(BJ)": 1.85}, "band_edges_from_the_vacuum_eV": {"r²SCAN+rVV10": {"highest_filled": -4.82, "lowest_empty": -3.39}, "HSE06-D3(BJ)": {"highest_filled": -5.08, "lowest_empty": -3.23}}, "dipole_e_Å": 0.15}, {"state": "the leaving gas", "is": "a molecule of CH₄", "lengths_Å": {"H67–C74": 1.09}, "bonded_neighbours_Å": {"H67": "C74 1.09", "C74": "H76 1.09, H77 1.09, H75 1.09, H67 1.09"}, "hirshfeld_charges_e": {"H67": 0.04, "C74": -0.16}, "homo_lumo_gap_eV": {"r²SCAN+rVV10": 9.67, "HSE06-D3(BJ)": 10.15}}]}, "structures": {"about": "Positions in Å of the reacting groups and the atoms that hold them, with the vacuum along +z. The slab is periodic in its plane, so two bonded atoms may be printed a cell apart. The minima and saddles are r²SCAN+rVV10's.", "the path's start": "Si37 5.75 5.55 13.77; Si39 7.69 2.21 13.77; Si40 9.62 5.55 13.77; Si49 7.68 4.44 14.48; H67 7.68 4.44 15.99; In73 7.71 4.41 18.29; C74 5.64 5.04 18.44; H75 5.44 5.41 19.45; H76 4.95 4.22 18.23; H77 5.43 5.86 17.74; C78 9.32 5.88 18.40; H79 9.89 5.72 19.32; H80 8.94 6.90 18.39; H81 10.00 5.75 17.56; C82 8.17 2.28 18.36; H83 7.67 1.76 17.54; H84 9.24 2.09 18.29; H85 7.80 1.86 19.29", "the saddle": "Si37 5.79 5.53 13.79; Si39 7.69 2.24 13.80; Si40 9.59 5.54 13.80; Si49 7.70 4.43 14.66; H67 7.04 4.68 16.35; In73 8.43 4.15 17.59; C74 6.18 4.89 17.73; H75 6.31 5.16 18.79; H76 5.50 4.04 17.66; H77 5.75 5.76 17.23; C78 9.68 5.83 18.09; H79 10.08 5.66 19.09; H80 9.07 6.73 18.09; H81 10.50 5.95 17.39; C82 8.19 2.08 18.11; H83 7.62 1.56 17.34; H84 9.15 1.58 18.25; H85 7.62 2.05 19.04", "the path's end": "Si37 5.78 5.54 13.79; Si39 7.68 2.24 13.77; Si40 9.58 5.54 13.76; Si49 7.69 4.43 14.61; H67 5.63 5.78 17.47; In73 8.05 4.37 17.20; C74 5.27 5.29 18.38; H75 5.88 5.60 19.23; H76 5.29 4.21 18.28; H77 4.23 5.60 18.53; C78 8.78 6.13 18.23; H79 8.69 5.99 19.31; H80 8.23 7.02 17.93; H81 9.84 6.29 17.99; C82 7.89 2.50 18.28; H83 7.33 1.75 17.73; H84 8.90 2.12 18.47; H85 7.41 2.68 19.25"}, "run_times": ["search for the step's paths with the learned potential PET-MAD and D3(BJ) (85 atoms): 1,652 s on 16 vCPUs (AMD EPYC).", "first guesses at the step's saddles with the learned potential PET-MAD and D3(BJ) (85 atoms): 260 s on 16 vCPUs (AMD EPYC).", "searches for saddles and their ends with a learned potential, and not DFT, 3 runs (85 atoms): 10 to 42 s each on one shared H100.", "relaxations with a learned potential, and not DFT, 2 runs (80 to 85 atoms): 13 to 17 s each on one shared H100.", "checks of the proposed structures with the learned potential PET-MAD and D3(BJ), 2 runs (85 atoms): 34 to 77 s each on 8 vCPUs (AMD EPYC, Intel Xeon).", "search for the lowest product with the learned potential PET-MAD and D3(BJ) (85 atoms): 190 s on 16 vCPUs (AMD EPYC).", "single points of a molecule or a capped cluster in HSE06-D3(BJ), ωB97M-V, r²SCAN+rVV10, in a triple-zeta basis, in PySCF, 7 runs (5 to 27 atoms): 18 to 281 s each on 8 vCPUs (AMD EPYC, Intel Xeon).", "CCSD(T) of a molecule or a capped cluster in a triple-zeta basis, with MP2 in a quadruple-zeta one, in PySCF, 3 runs (5 to 14 atoms): 11 to 84 s each on 8 vCPUs (AMD EPYC, Intel Xeon).", "CCSD(T) of a molecule or a capped cluster in a triple-zeta basis, with MP2 in a quadruple-zeta one, in PySCF, 4 runs (22 to 27 atoms): 766 to 1,913 s each on 16 vCPUs (AMD EPYC)."]}